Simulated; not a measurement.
{"formula": "HgBiSb", "space_group": "I4mm", "property": "electric field gradients and quadrupole couplings", "method": {"name": "r²SCAN+rVV10", "program": "dft", "known_error": "These runs use's own PAW data, which differ from the ground state's."}, "notes": ["Spin–orbit coupling is left out, which can move the gradients at and beside Hg, Bi and Sb. In our tests it moved some heavy elements' by next to nothing, and Bi's in Bi₂Se₃ by over half.", "We haven't compared a gradient at Hg with measurement, so the known error doesn't cover it."], "caution": "Some of these results are doubtful; see the notes after them.", "values": {"sites": {"Hg": {"Vzz_1e21_V_per_m2": -0.87, "asymmetry": 0.0, "isotope": "201Hg", "quadrupole_coupling_size_MHz": 8.11, "highest_NQR_line_MHz": 4.06}, "Bi": {"Vzz_1e21_V_per_m2": 5.36, "asymmetry": 0.0, "Vzz_axis": "along c (along its bonds to Hg and Sb)", "isotope": "209Bi", "quadrupole_coupling_size_MHz": 54.7, "highest_NQR_line_MHz": 9.12}, "Sb": {"Vzz_1e21_V_per_m2": -7.88, "asymmetry": 0.0, "isotope": "121Sb", "quadrupole_coupling_size_MHz": 103, "highest_NQR_line_MHz": 31.0}}}, "structure": {"cell": {"a": 3.163, "c": 18.144}, "sites": [["Hg", "2a", 0, 0, 0], ["Bi", "2a", 0, 0, 0.1766], ["Sb", "2a", 0, 0, 0.3424]], "relaxed_in": "r²SCAN+rVV10", "starting_structure": "a calculated one from the Alexandria database"}, "ground_state": {"method": "r²SCAN+rVV10", "program": "dft", "energy_above_hull_meV_per_atom": null, "magnetic_order": "none"}, "notes_on_the_results": {"notes": ["The gradients are for atoms at rest. Vzz is the tensor's principal value of largest size. A coupling is the size of eQVzz/h, for the isotope's tabulated quadrupole moment Q (Stone, IAEA, INDC(NDS)-0833, 2021, and for Bi arXiv:2503.19488).", "By Löwdin's projections in the DFT code, Bi's p orbital along the axis of Vzz holds 1.08 electrons, and the two across it 1.04 each on average. These counts move charge from anions to cations, so they compare only between sites with like neighbours, and to about 0.03 electron. In our tests an imbalance of under 0.2 electron followed the gradient poorly.", "At Hg and Sb, a coarser mesh of k-points may change the gradient by up to a quarter, or by 0.04 × 10²¹ V/m² where it is small."]}, "run_times": {"this_property": ["r²SCAN+rVV10 single point with electric field gradients (3 atoms, 12,500 k-points): 1.9 min on 4 vCPUs (Intel Xeon).", "r²SCAN+rVV10 single point with electric field gradients on a coarser k-mesh as a check (3 atoms, 5,400 k-points): 93 s on 4 vCPUs (Intel Xeon).", "r²SCAN+rVV10 single point (3 atoms, 2,700 k-points): 29 s on 4 vCPUs (AMD EPYC).", "Together these used 16 vCPU-minutes."]}}